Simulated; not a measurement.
{"formula": "AgBiSe2", "space_group": "R-3m", "property": "electronic permittivity and Born charges", "method": {"name": "HSE06 perturbation theory, with the ions held, on the structure from r²SCAN", "program": "dft", "known_error": "In our tests of HSE06 on 19 crystals without moments, the electronic permittivity was typically 2% from the measured one, and at worst 35% too low."}, "notes": ["The indices and the reflectance, at normal incidence, hold well below the gap and above the vibrations, and the polarisability is by Clausius and Mossotti's relation. A single permittivity is a mean over directions, and the single index and the reflectance follow from the mean electronic permittivity. The principal indices are listed lowest first, and the birefringence is their spread.", "Tensors have x along a and y in the plane of a and b, and a Born tensor is that of the atom at its site's listed position, with a row for each direction of the field.", "The structure's stability wasn't tested in HSE06.", "The remaining notes are on the crystal's structure and ground state.", "A measured crystal that otherwise matches it is reported with a distortion to a lower symmetry, which the calculated one lacks.", "r²SCAN puts Cu's and Ag's filled d levels too high, so such a compound's gap is typically 0.6 to 1.1 eV too narrow, and can close.", "With spin–orbit coupling a gap in r²SCAN is usually too narrow, so it needn't be nearer the real one than the gap without."], "caution": "Some of these results are doubtful; see the notes after them.", "values": {"electronic_permittivity": 17.0, "refractive_index": 4.12, "principal_refractive_indices": [3.779, 4.281, 4.281], "birefringence": 0.501, "reflectance_below_the_gap": 0.371, "electronic_polarisability_Å3_per_formula_unit": 20.0, "electronic_permittivity_tensor": [[18.3, 0, 0], [0, 18.3, 0], [0, 0, 14.3]], "born_charges_e": [{"site": "Ag", "mean": 2.26, "tensor": [[2.06, 0, 0], [0, 2.06, 0], [0, 0, 2.68]]}, {"site": "Bi", "mean": 5.67, "tensor": [[6.92, 0, 0], [0, 6.92, 0], [0, 0, 3.19]]}, {"site": "Se", "mean": -3.97, "tensor": [[-4.49, 0, 0], [0, -4.49, 0], [0, 0, -2.93]]}]}, "structure": {"cell": {"a": 4.171, "c": 19.793}, "sites": [["Ag", "3a", 0, 0, 0], ["Bi", "3b", 0, 0, 0.5], ["Se", "6c", 0, 0, 0.2538]], "relaxed_in": "r²SCAN", "starting_structure": "a calculated one from the Materials Project"}, "ground_state": {"method": "r²SCAN", "program": "dft", "energy_above_hull_meV_per_atom": 0, "magnetic_order": "none"}, "notes_on_the_results": {"notes": ["Where the gap without exact exchange is narrow or closed, as it is here, HSE06's electronic permittivity can be far off. In our test on PbS, as HSE06 relaxed it, it was 24% too low.", "Spin–orbit coupling more than halves the gap in r²SCAN, so these values, which leave it out, may be far off.", "The remaining notes are on the crystal's structure and ground state.", "Learned potentials relaxed some other structures of this formula and put them higher, and DFT didn't calculate them, so one may still be lower."]}, "run_times": {"this_property": ["HSE06 single point (4 atoms, 108 k-points): 22 s on 16 vCPUs (Intel Xeon).", "HSE06 DFPT permittivity and Born charges with their ground state (4 atoms, 108 k-points, 864-point k-mesh for the field's response in a reduced basis, 3×3×3 k-mesh for the exact exchange in that response): 5.7 min on 32 vCPUs (AMD EPYC).", "Together these used 3.1 vCPU-hours."]}}